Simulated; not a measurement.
{"formula": "YAgSnS4", "space_group": "Imma", "property": "electronic permittivity and Born charges", "method": {"name": "HSE06 perturbation theory, with the ions held, on the structure from r²SCAN", "program": "dft", "known_error": "In our tests of HSE06 on 19 crystals without moments, the electronic permittivity was typically 2% from the measured one, and at worst 35% too low."}, "notes": ["The indices and the reflectance, at normal incidence, hold well below the gap and above the vibrations, and the polarisability is by Clausius and Mossotti's relation. A single permittivity is a mean over directions, and the single index and the reflectance follow from the mean electronic permittivity. The principal indices are listed lowest first, and the birefringence is their spread.", "Tensors have x along a and y in the plane of a and b, and a Born tensor is that of the atom at its site's listed position, with a row for each direction of the field. An element's sites are numbered in the structure's order.", "The structure's stability wasn't tested in HSE06.", "The values leave out spin–orbit coupling.", "The remaining notes are on the crystal's structure and ground state.", "r²SCAN puts Cu's and Ag's filled d levels too high, so such a compound's gap is typically 0.6 to 1.1 eV too narrow, and can close."], "caution": "Some of these results are doubtful; see the notes after them.", "structure": {"cell": {"a": 7.694, "b": 7.899, "c": 11.025}, "sites": [["Ag", "4e", 0, 0.25, 0.6232], ["Y", "4a", 0, 0, 0], ["Sn", "4c", 0.25, 0.25, 0.25], ["S", "8h", 0, 0.0246, 0.2505], ["S", "8i", 0.2409, 0.25, 0.0178]], "relaxed_in": "r²SCAN", "starting_structure": "a calculated one from the Alexandria database"}, "values": {"electronic_permittivity": 6.53, "refractive_index": 2.55, "principal_refractive_indices": [2.542, 2.549, 2.572], "birefringence": 0.03, "reflectance_below_the_gap": 0.191, "electronic_polarisability_Å3_per_formula_unit": 25.9, "electronic_permittivity_tensor": [[6.62, 0, 0], [0, 6.46, 0], [0, 0, 6.5]], "born_charges_e": [{"site": "Ag", "mean": 1.15, "tensor": [[0.98, 0, 0], [0, 1.29, 0], [0, 0, 1.17]]}, {"site": "Y", "mean": 3.65, "tensor": [[3.19, 0, 0], [0, 4.2, 1.47], [0, 1.7, 3.56]]}, {"site": "Sn", "mean": 4.12, "tensor": [[5.26, 0, 0.66], [0, 3.0, 0], [0.5, 0, 4.08]]}, {"site": "S1", "mean": -2.23, "tensor": [[-2.6, 0, 0], [0, -2.11, -0.3], [0, 0.02, -1.99]]}, {"site": "S2", "mean": -2.22, "tensor": [[-2.12, 0, -0.09], [0, -2.14, 0], [-0.41, 0, -2.42]]}]}, "ground_state": {"method": "r²SCAN", "program": "dft", "energy_above_hull_meV_per_atom": 21, "magnetic_order": "none"}, "notes_on_the_results": {"notes": ["The DFT code puts the error of ε∞ from its k-points at 0.14, or 2.1% of its mean, which is within the 5% that we allow.", "Where the gap without exact exchange is narrow or closed, as it is here, HSE06's electronic permittivity can be far off."]}, "run_times": {"this_property": ["HSE06 single point (14 atoms, 3×3×3 k-mesh): 15 s on 16 vCPUs (AMD EPYC).", "HSE06 DFPT permittivity and Born charges with their ground state (14 atoms, 3×3×3 k-mesh, 6×6×6 k-mesh for the field's response in a reduced basis, 2×2×2 k-mesh for the exact exchange in that response): 23 min on 32 vCPUs (AMD EPYC).", "Together these used 12 vCPU-hours."]}}